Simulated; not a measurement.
{"formula": "ThGa2", "space_group": "P6/mmm", "property": "plasma frequency and Fermi velocity", "method": {"name": "r²SCAN", "program": "The DFT code and BoltzTraP2 26.3.1", "known_error": "In our tests on 28 metals, its plasma frequencies missed the measured ones by 13% in the median and were mostly too high, most of all in the magnets Fe and FeSn, at 1.7 and 2.6 times the measured."}, "notes": ["BoltzTraP2 interpolated the bands from 4048 irreducible k-points. The sums over the Fermi surface are at 300 K, without spin–orbit coupling. The plasma frequency is Drude's, unscreened. All electrons are taken to have one mean free path λ, which isn't calculated. Correlations that make electrons heavier are left out.", "The remaining notes are on the crystal's structure and ground state.", "A real form can lie above another if it is made at high pressure or temperature. DFT can also misrank two forms, as r²SCAN puts rutile above anatase, and hcp Co above bcc."], "values": {"plasma_frequency_eV": 2.87, "rms_fermi_velocity_1e5_m_per_s": 6.02, "resistivity_times_mean_free_path_1e-16_ohm_m2": 36.8, "lowest_plasma_frequency_eV": 2.59, "highest_plasma_frequency_eV": 2.99, "resistivity_times_mean_free_path_along_best_axis_1e-16_ohm_m2": 34.0, "resistivity_times_mean_free_path_along_worst_axis_1e-16_ohm_m2": 44.0}, "structure": {"cell": {"a": 4.232, "c": 4.292}, "sites": [["Th", "1a", 0, 0, 0], ["Ga", "2d", "1/3", "2/3", 0.5]], "relaxed_in": "r²SCAN", "starting_structure": "a measured one from the Crystallography Open Database"}, "ground_state": {"method": "r²SCAN", "program": "dft", "energy_above_hull_meV_per_atom": 6, "magnetic_order": "none"}, "notes_on_the_results": {"notes": ["The plasma frequency is 2.99 eV in the ab plane and 2.59 along c, with a root mean square of 2.87. On their own k-mesh, these sums have 0.19 states per eV and atom at the Fermi level.", "The resistivity times λ is 34.0 × 10⁻¹⁶ Ω m² in the ab plane and 44.0 along c, with a harmonic mean of 36.8.", "The remaining notes are on the crystal's structure and ground state.", "The crystal lies 6 meV per atom above another structure of this formula, a measured one (COD 1522653) in space group I4_1/amd."]}, "run_times": {"this_property": ["r²SCAN single point with band energies, 7 runs (3 atoms, 9×9×9 k-mesh): from 8 s (bands at 96 k-points) to 13 s (bands at 572 k-points) on 4 vCPUs (AMD EPYC), summing to 77 s.", "r²SCAN single point with band energies, 2 runs (3 atoms, 9×9×9 k-mesh): 10 s (bands at 1,536 k-points) and 25 s (bands at 4,048 k-points) on 16 vCPUs (AMD EPYC).", "BoltzTraP2, band interpolation and Boltzmann transport, 4 runs (3 atoms, 3 bands): from 4 s (96 irreducible k-points) to 19 s (1,536 irreducible k-points) on 4 vCPUs (Intel Xeon), summing to 35 s.", "BoltzTraP2, band interpolation and Boltzmann transport (3 atoms, 3 bands, 4,048 irreducible k-points): 2.3 min on 32 vCPUs (AMD EPYC).", "Together these used 91 vCPU-minutes."]}}